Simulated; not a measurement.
{"formula": "FeTaO4", "space_group": "C2/m", "property": "magnetic ordering temperature, exchange couplings and magnons", "method": {"name": "r²SCAN linear response, with a classical Monte Carlo", "program": "The DFT code and UppASD 6.0.2"}, "notes": ["These values belong to the calculated collinear order, which may well not be the real one, and another order would have others.", "The spins are turned slightly, with all the electrons free to relax, and the energy is mapped on E = −Σ J e·e over pairs of unit vectors, so a positive J favours parallel spins.", "The response leaves out the U with which the crystal was relaxed.", "The model leaves out anisotropy, which can hold a collinear order against a small gain.", "The Curie–Weiss temperature is much rougher than an ordering temperature, and can have the wrong sign where couplings compete.", "A coupling's neighbours are the number of such pairs that an atom of its first site has, on average.", "With the same couplings, quantum spins S would have mean-field and Curie–Weiss temperatures (S + 1)/S times as large as these classical ones.", "An element's sites are numbered as they come in the structure.", "The values leave out spin–orbit coupling.", "The remaining notes are on the crystal's structure and ground state.", "In our tests on oxides, the gap in r²SCAN with a U missed measured ones by 0.5 eV on average, and was about as often too wide as too narrow.", "r²SCAN+U can choose the wrong magnetic order, or give one to a crystal that really has none."], "values": {"neel_temperature_K": null, "mean_field_temperature_K": 405, "curie_weiss_temperature_K": -460, "model_keeps_the_order": false, "magnon_bandwidth_meV": null, "mean_spins_with_what_they_induce_μB": {"Fe": 4.88}, "chief_couplings": [{"pair": "Fe–Fe", "distance_Å": 3.18, "neighbours": 1, "spins": "opposed", "J_meV": -2.6}, {"pair": "Fe–Fe", "distance_Å": 3.18, "neighbours": 1, "spins": "parallel", "J_meV": -1.2}, {"pair": "Fe–Fe", "distance_Å": 3.84, "neighbours": 2, "spins": "opposed", "J_meV": -51.6}, {"pair": "Fe–Fe", "distance_Å": 5.38, "neighbours": 1, "spins": "opposed", "J_meV": -2.5}, {"pair": "Fe–Fe", "distance_Å": 6.56, "neighbours": 4, "spins": "half opposed", "J_meV": -0.49}]}, "measured": ["Measured on FeTaO4 (P42/mnm): Curie-Weiss temperature -456 K."], "structure": {"cell": {"a": 12.554, "b": 3.843, "c": 6.672, "beta": 107.52}, "sites": [["Fe", "4i", 0.197, 0, 0.3061], ["Ta", "4i", 0.1042, 0, 0.7234], ["O", "4i", 0.0545, 0, 0.3687], ["O", "4i", 0.1372, 0, 0.008], ["O", "4i", 0.2563, 0, 0.6485], ["O", "4i", 0.3663, 0, 0.3]], "relaxed_in": "r²SCAN+U (U = 2.5 eV on Fe)", "starting_structure": "a calculated one from the Alexandria database"}, "ground_state": {"method": "r²SCAN+U", "program": "dft", "energy_above_hull_meV_per_atom": 9, "magnetic_order": "antiferromagnetic"}, "notes_on_the_results": {"notes": ["In this calculation it is an insulator. The moments on O1 (0.12 μB) and O2 (0.15 μB) count as induced, and not as spins. Induced moments are by Hirshfeld's partitioning.", "All of one atom's couplings add up to: Fe +106 meV. In such a sum each counts as positive where it favours this order. The model fades them out between 7 and 14 Å, and each sum is of the faded ones, though the chief couplings are given whole. In the model, parallel spins lie 112 meV per spin above this order, with the structure held.", "Cooling periodic samples in UppASD finds nothing that counts as another order, but minimising the model's energy in our own scripts finds a coplanar state, such as a spiral, 0.06 meV per spin below this order. That gain is 0.1% of that state's energy. In that state the Fe–Fe pairs at 3.18 Å that are parallel in this order have a mean cosine of −0.92, and the Fe–Fe pairs at 3.18 Å that are opposed in this order have a mean cosine of +0.92.", "In a classical Monte Carlo (UppASD) a sample that wasn't shaped for the lower state orders at 28 K, against 405 K in mean field. Since that state isn't the collinear order that was calculated, only the mean-field figure, which is nearly the same for both, is given as a value. Its couplings of over a twentieth of the strongest join the spins only into chains. The Monte Carlo's figure then rests on what little holds the order together, and on the shape of the sample that was simulated, so it isn't given as a value. Whether and where the real crystal orders would also depend on quantum fluctuations and on the anisotropy, which is left out.", "The response is on a k-mesh of 75 points, with a smearing of 0.05 eV.", "For Cr, Mn, Fe and Ni, r²SCAN's couplings are usually too strong (judging by Alaei et al., arXiv:2504.15764). Classical spins order too low, which partly hides that in the temperature.", "The remaining notes are on the crystal's structure and ground state.", "The crystal lies 9 meV per atom above another structure of this formula, one from the Materials Project in space group P2/c."]}, "run_times": {"this_property": ["r²SCAN single point (24 atoms, 48 k-points, spin-polarised, light settings): 10 s on 16 vCPUs (AMD EPYC).", "r²SCAN single point with exchange couplings (24 atoms, 75 k-points, spin-polarised): 3.2 min on 16 vCPUs (Intel Xeon).", "UppASD, classical Heisenberg Monte Carlo temperature scan with the model's ground state and spin waves (4 spins and 298 couplings per cell, supercells of some thousands of spins): 5.7 min on 2 vCPUs (AMD EPYC).", "Together these used 65 vCPU-minutes."]}}